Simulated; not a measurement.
{"formula": "CdGa4P4S", "space_group": "R3m", "property": "orbital make-up of the electronic states", "method": {"name": "r²SCAN, with Löwdin's projections of the states", "program": "our DFT code", "known_error": "In our tests on 61 crystals, our DFT code and VASP agreed within 0.05 eV on a centre and 1 point on a share nine times in ten, but another choice of orbitals often changes a share by 10 to 60% of itself, and typically moves a centre by 0.1 eV, or by 0.3 for an early metal's d and 0.7 for a metal's p."}, "notes": ["Our DFT code projects the states on free atoms' orbitals, made orthogonal by Löwdin's method, and our own script averages over energy, so counts and shares are approximate.", "A shell's centre is the mean energy of the middle 80% of its filled states, over all its element's atoms, and its marks are the means around their 10% and 90% points. Its count includes its share of the bonds, so a formally empty shell has one too.", "In our tests against measurement (in arXiv:1505.05245 and arXiv:2007.11150), r²SCAN put the d states of Zn and Cd 1.6 to 3.2 eV too high.", "Energies are from the valence-band top, and states are counted down to −17 eV. A shell may have gaps between its marks, so its centre is a mean and needn't be a level. Weight in a distant band can pull a mark far out, and the centre too.", "The shares of the highest filled and the lowest empty state are means over any states that are degenerate with them. Those within 0.3 eV can differ, since a flatter band nearby can outweigh that state.", "The rest of the states lies in shells that aren't named, such as most elements' outer s, or in no orbital, as between the atoms. Most metals' empty p shells aren't projected on, so their neighbours' counts and shares take in part of that weight.", "The remaining notes are on the crystal's structure and ground state.", "The gap in r²SCAN is typically 20 to 30% too narrow, by our tests."], "structure": {"cell": {"a": 3.885, "c": 48.454}, "sites": [["Cd", "3a", 0, 0, 0], ["Ga", "3a", 0, 0, 0.1969], ["Ga", "3a", 0, 0, 0.4007], ["Ga", "3a", 0, 0, 0.5947], ["Ga", "3a", 0, 0, 0.7988], ["P", "3a", 0, 0, 0.0516], ["P", "3a", 0, 0, 0.2459], ["P", "3a", 0, 0, 0.4497], ["P", "3a", 0, 0, 0.8478], ["S", "3a", 0, 0, 0.6421]], "relaxed_in": "r²SCAN", "starting_structure": "a calculated one, made by putting other elements into a structure from the Materials Project or the Crystallography Open Database and relaxing it with the learned potential PET-OMat"}, "values": {"filled_shells": {"Cd 4d": {"electrons_per_atom": 10.0, "centre_eV": -8.37, "lower_mark_eV": -8.7, "upper_mark_eV": -7.8}, "Ga 4s": {"electrons_per_atom": 1.0, "centre_eV": -7.17, "lower_mark_eV": -11.7, "upper_mark_eV": -3.6}, "Ga 4p": {"electrons_per_atom": 1.8, "centre_eV": null, "lower_mark_eV": null, "upper_mark_eV": -1.4}, "P 3p": {"electrons_per_atom": 3.8, "centre_eV": -2.91, "lower_mark_eV": -6.4, "upper_mark_eV": -1.0}, "S 3p": {"electrons_per_atom": 5.0, "centre_eV": -3.03, "lower_mark_eV": -6.3, "upper_mark_eV": -1.3}}, "shares_within_0.3_eV_of_the_valence_band_top_percent": {"P 3p": 78, "Ga 4p": 13, "S 3p": 5, "Cd 4d": 1, "the rest": 3}, "shares_within_0.3_eV_of_the_conduction_band_bottom_percent": {"Ga 4p": 35, "Ga 4s": 20, "P 3p": 13, "S 3p": 1, "the rest": 30}, "shares_of_the_highest_filled_state_percent": {"P 3p": 81, "Ga 4p": 13, "S 3p": 4, "Cd 4d": 1, "the rest": 2}, "shares_of_the_lowest_empty_state_percent": {"Ga 4s": 39, "Ga 4p": 20, "P 3p": 8, "the rest": 32}}, "ground_state": {"method": "r²SCAN", "program": "our DFT code", "energy_above_hull_meV_per_atom": 21, "magnetic_order": "none"}, "notes_on_the_results": {"notes": ["Part of Ga 4p lies far down, among the s bands, which pull its lower mark down to −11.1 eV, and can pull its centre too, which comes out at −4.76 eV, so neither is given as a value."]}, "run_times": {"this_property": ["Our DFT code, r²SCAN single point with density of states (10 atoms, 8×8×8 k-mesh, 17×17×17 k-mesh for the density of states): 58 s on 16 vCPUs (AMD EPYC)."]}}